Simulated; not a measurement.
{"series": "A molecule breaks one of a surface atom's bonds (the etchant: HF; the proton's relay: H₂O; the surface: Si(100)-(2×1), with one H on each dimer atom; the site: 1; the bond: to *SiH (a dimer bond); the atom's end groups: F; the atom's bonds to the solid: 3)", "what_changes": "the dopant", "about": "These values are gathered from the members' own records, and the series may have further members that aren't given here. A pair of members is compared in the methods that have both. The methods disagree on it if two put it in opposite orders, each by more than any stated margin, and it's otherwise too close to tell if one is within that margin. Signs are counted likewise. A percentage is null where the mean size is within the margin. Agreement between methods doesn't show that they're right.", "quantities": [{"quantity": "the adsorption energy, in eV", "methods_and_checks": ["Plane-wave PAW DFT on slabs in VASP 6.6.1, with no zero-point terms. A learned potential proposed the structures, r²SCAN+rVV10 converged them, and any other method is a single point on those. Where 17 saddles from the same search were set against experiments, mostly for small molecules on silicon and metals, r²SCAN+rVV10's energy from the gas was off by 0.38 eV on average (70% of their mean size), and too low in 16. Against seven measured activation energies of eliminations from silanes, halodisilanes and germanes in the gas, r²SCAN+rVV10 with zero-point terms was off by 0.18 eV on average (8%), and missed our mark on the changes between like reactions (0.28 eV off, or about 100% of their mean size). On those molecules ωB97M-V (7%) and CCSD(T) (5%) met our marks. The highest step of one atom's removal didn't predict the measured activation energies of eight whole etches of Si and SiO₂, and missed our mark. Three of those, all by halogens or their atoms, had a stage for which no path to a stable product was found, and the other five were off by 0.8 eV on average (about 80%). These checks, and any counts of repeated searches, are from calculations in our DFT code, another code. The quickest 26 of 28 steps that were searched afresh in both codes had the same sort of outcome, though in one a search found only a part of the path. Their r²SCAN+rVV10 barriers and other energies differed by a mean 0.018 eV (under 2%), and by at most 0.05 eV but for two reaction energies (0.13 and 0.28 eV), whose searches probably found different products. The other 2 weren't compared. RPBE has no dispersion term, so can put a state that dispersion binds, as it does a large adsorbed molecule, far too high. The methods' agreement is therefore also counted without it. One dopant atom in so small a slab is very heavy doping (about 2% of its Si atoms), with no depletion layer. Where its carrier leaves the band for the reacting site, the k-mesh is coarse: in our DFT code a finer one lowered two such barriers on B-doped Si by 0.09 eV (6%). "], "members": [{"member": "As", "note": "Its own record lists a doubt.", "r²SCAN+rVV10": -0.95, "HSE06-D3(BJ)": -0.85, "rev-vdW-DF2": -0.88, "RPBE": -0.3}, {"member": "P", "note": "Its own record lists a doubt.", "r²SCAN+rVV10": -0.94, "HSE06-D3(BJ)": -0.83, "rev-vdW-DF2": -0.87, "RPBE": -0.27}], "agreement": {"margin": 0.03, "all methods but RPBE": {"on_each_member's_sign": {"agree": 2, "disagree": 0}, "on_each_pair's_order": {"agree": 0, "disagree": 0, "too_close_to_tell": 1}}, "all methods": {"on_each_member's_sign": {"agree": 2, "disagree": 0}, "on_each_pair's_order": {"agree": 0, "disagree": 0, "too_close_to_tell": 1}}, "HSE06-D3(BJ) against r²SCAN+rVV10": {"on_each_member's_sign": {"agree": 2, "disagree": 0}, "on_each_pair's_order": {"agree": 0, "disagree": 0, "too_close_to_tell": 1}, "mean_difference": 0.105, "mean_absolute_difference_as_percent_of_the_mean_size": 11.1, "mean_absolute_difference_in_changes_between_members_as_percent_of_their_mean_size": null}, "rev-vdW-DF2 against r²SCAN+rVV10": {"on_each_member's_sign": {"agree": 2, "disagree": 0}, "on_each_pair's_order": {"agree": 0, "disagree": 0, "too_close_to_tell": 1}, "mean_difference": 0.07, "mean_absolute_difference_as_percent_of_the_mean_size": 7.4, "mean_absolute_difference_in_changes_between_members_as_percent_of_their_mean_size": null}, "RPBE against r²SCAN+rVV10": {"on_each_member's_sign": {"agree": 2, "disagree": 0}, "on_each_pair's_order": {"agree": 0, "disagree": 0, "too_close_to_tell": 1}, "mean_difference": 0.66, "mean_absolute_difference_as_percent_of_the_mean_size": 69.8, "mean_absolute_difference_in_changes_between_members_as_percent_of_their_mean_size": null}}}, {"quantity": "the reaction energy, in eV", "methods_and_checks": ["Plane-wave PAW DFT on slabs in VASP 6.6.1, with no zero-point terms. A learned potential proposed the structures, r²SCAN+rVV10 converged them, and any other method is a single point on those. Where 17 saddles from the same search were set against experiments, mostly for small molecules on silicon and metals, r²SCAN+rVV10's energy from the gas was off by 0.38 eV on average (70% of their mean size), and too low in 16. Against seven measured activation energies of eliminations from silanes, halodisilanes and germanes in the gas, r²SCAN+rVV10 with zero-point terms was off by 0.18 eV on average (8%), and missed our mark on the changes between like reactions (0.28 eV off, or about 100% of their mean size). On those molecules ωB97M-V (7%) and CCSD(T) (5%) met our marks. The highest step of one atom's removal didn't predict the measured activation energies of eight whole etches of Si and SiO₂, and missed our mark. Three of those, all by halogens or their atoms, had a stage for which no path to a stable product was found, and the other five were off by 0.8 eV on average (about 80%). These checks, and any counts of repeated searches, are from calculations in our DFT code, another code. The quickest 26 of 28 steps that were searched afresh in both codes had the same sort of outcome, though in one a search found only a part of the path. Their r²SCAN+rVV10 barriers and other energies differed by a mean 0.018 eV (under 2%), and by at most 0.05 eV but for two reaction energies (0.13 and 0.28 eV), whose searches probably found different products. The other 2 weren't compared. RPBE has no dispersion term, so can put a state that dispersion binds, as it does a large adsorbed molecule, far too high. The methods' agreement is therefore also counted without it. One dopant atom in so small a slab is very heavy doping (about 2% of its Si atoms), with no depletion layer. Where its carrier leaves the band for the reacting site, the k-mesh is coarse: in our DFT code a finer one lowered two such barriers on B-doped Si by 0.09 eV (6%). "], "members": [{"member": "As", "note": "Its own record lists a doubt.", "r²SCAN+rVV10": -1.46, "HSE06-D3(BJ)": -1.24, "rev-vdW-DF2": -1.29, "RPBE": -0.86}, {"member": "P", "note": "Its own record lists a doubt.", "r²SCAN+rVV10": -1.42, "HSE06-D3(BJ)": -1.2, "rev-vdW-DF2": -1.25, "RPBE": -0.8}], "agreement": {"margin": 0.03, "all methods but RPBE": {"on_each_member's_sign": {"agree": 2, "disagree": 0}, "on_each_pair's_order": {"agree": 1, "disagree": 0}}, "all methods": {"on_each_member's_sign": {"agree": 2, "disagree": 0}, "on_each_pair's_order": {"agree": 1, "disagree": 0}}, "HSE06-D3(BJ) against r²SCAN+rVV10": {"on_each_member's_sign": {"agree": 2, "disagree": 0}, "on_each_pair's_order": {"agree": 1, "disagree": 0}, "mean_difference": 0.22, "mean_absolute_difference_as_percent_of_the_mean_size": 15.3, "mean_absolute_difference_in_changes_between_members_as_percent_of_their_mean_size": 0.0}, "rev-vdW-DF2 against r²SCAN+rVV10": {"on_each_member's_sign": {"agree": 2, "disagree": 0}, "on_each_pair's_order": {"agree": 1, "disagree": 0}, "mean_difference": 0.17, "mean_absolute_difference_as_percent_of_the_mean_size": 11.8, "mean_absolute_difference_in_changes_between_members_as_percent_of_their_mean_size": 0.0}, "RPBE against r²SCAN+rVV10": {"on_each_member's_sign": {"agree": 2, "disagree": 0}, "on_each_pair's_order": {"agree": 1, "disagree": 0}, "mean_difference": 0.61, "mean_absolute_difference_as_percent_of_the_mean_size": 42.4, "mean_absolute_difference_in_changes_between_members_as_percent_of_their_mean_size": 50.0}}}]}